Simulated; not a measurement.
{"material": "amorphous Al₇₈B₁₃Si₉ oxynitride with 10% N", "family": "silicate glasses and oxynitrides", "design": {"base": "Al", "second": "B", "second_percent": 13, "third": "Si", "third_percent": 9, "fourth": null, "fourth_percent": 0, "nitrogen": 10}, "nominal_atomic_percent": {"Al": 31.56, "B": 5.26, "N": 5.95, "O": 53.58, "Si": 3.64}, "method": "One cell of this glass, which learned potentials quenched from the melt and DFT then relaxed. One cell's values scatter about the glass's. Springs kept the hot anions from pairing. So fast a quench leaves more disorder than a real glass has, and the composition may really crystallise or unmix. VASP then calculated the cells in r²SCAN+rVV10 at one k-point, without spin. A cell counts as relaxed if no force is over 0.15 eV/Å. A learned potential proposes how the ions follow a strain or a field, and directions in which it slides are pinned. That can leave one cell's modulus a fifth too high. The moduli are Voigt's averages, an upper bound. Neighbours are counted within 1.32 times the cation's usual distance to its three nearest anions, and their means are over the cations. The mean bond length averages each kind of bond's median. The formation energy is from the elements' crystals and molecules, whose runs had their own cutoff and k-meshes, with no correction. The electrons' responses are plain r²SCAN's. The spectrum is of independent electrons on a finer mesh, with the empty bands raised by HSE06's shift. Tauc's line is fitted where α is 30,000 to 200,000 per cm, and no gap is given where it ends well below the cells' lowest transitions. The index is at 633 nm, from ε∞ in a finite field, with that spectrum's dispersion.", "check_against_measurements": {"summary": "Against measurements on dense films and bulk glasses of oxides and oxynitrides, this method's mean error, and its root-mean-square error in a change, were: density 1% low and 5% (45 cases); Young's modulus 18% low and 21% (29 cases); index 1% high and 3% (34 cases); dielectric constant κ 3% low and 37% (76 cases); Tauc gap 13% low and 23% (31 cases, and 1 with no value). Over amorphous materials of all sorts, they were 1% high and 2% for 50 bond lengths, and 1% high and 13% for 53 coordination numbers. No formation energy or thermal conductivity was compared.", "properties": {"density": {"bar": "met", "least_change_taken_as_resolved": "12%"}, "Young's modulus": {"bar": "missed, with an error in a change of 21% (23% among films), against a bar of 11% and 64% for predicting no change", "least_change_taken_as_resolved": "26%"}, "refractive index": {"bar": "missed, with an error in a change of 4.1% among films, against a bar of 3.5% and 19% for predicting no change", "least_change_taken_as_resolved": "7%"}, "dielectric constant κ": {"bar": "missed, with an error in a change of 37% (45% among films), against a bar of 15% and 90% for predicting no change", "least_change_taken_as_resolved": "57%"}, "Tauc gap": {"bar": "missed, with an error in a change of 23%, against a bar of 9% and 39% for predicting no change", "least_change_taken_as_resolved": "26%"}, "mean bond length": {"bar": "missed, with an error in a change of 2.7% among films, against a bar of 2% and 22% for predicting no change", "least_change_taken_as_resolved": "4%"}, "mean coordination number": {"bar": "missed, with an error in a change of 13% (15% among films), against a bar of 10% and 69% for predicting no change", "least_change_taken_as_resolved": "17%"}}}, "atoms_in_the_cell": {"Al": 31, "B": 5, "N": 6, "O": 53, "Si": 4}, "density_g_per_cm3": 2.891, "youngs_modulus_gpa": 125.968, "mean_coordination": 4.325, "mean_bond_length_angstrom": 1.771, "formation_energy_ev_per_atom": -2.88, "bulk_modulus_gpa": 105.584, "shear_modulus_gpa": 48.406, "failures": [], "structure_from_the_learned_potential": {"cubic_cell_side_angstrom": 10.37, "positions_angstrom": {"Al": [[3.835, 6.023, 0.958], [8.656, 10.014, 3.553], [10.055, 2.663, 1.046], [7.105, 8.257, 7.47], [4.929, 0.911, 5.86], [0.312, 8.391, 4.519], [6.585, 5.386, 6.016], [2.506, 7.256, 8.294], [8.015, 0.674, 6.216], [2.165, 5.766, 3.913], [5.051, 1.951, 2.621], [8.586, 5.546, 8.272], [3.591, 5.03, 6.421], [4.784, 4.767, 3.729], [9.715, 8.538, 8.028], [2.958, 2.736, 4.835], [1.331, 9.457, 9.846], [7.494, 4.378, 2.891], [6.172, 7.108, 1.751], [2.978, 9.644, 6.17], [7.524, 7.272, 4.473], [10.151, 2.292, 8.268], [2.472, 2.077, 7.837], [3.415, 1.315, 0.03], [2.346, 3.923, 9.799], [7.107, 2.811, 7.689], [2.486, 3.548, 2.049], [5.783, 9.559, 3.905], [4.613, 7.693, 5.818], [8.954, 0.378, 0.201], [6.332, 10.337, 1.101]], "B": [[1.955, 8.116, 2.013], [0.562, 10.152, 2.037], [0.617, 6.374, 2.333], [4.39, 5.805, 9.034], [6.664, 1.871, 10.2]], "N": [[8.964, 3.848, 1.938], [1.446, 9.293, 1.344], [4.593, 9.481, 5.239], [1.277, 7.435, 3.205], [6.463, 7.251, 6.033], [3.095, 4.112, 3.686]], "O": [[5.356, 0.155, 2.571], [1.499, 1.836, 4.528], [2.09, 0.614, 9.41], [8.352, 9.513, 7.117], [3.384, 8.357, 9.485], [7.317, 4.581, 7.386], [6.446, 8.021, 3.271], [6.387, 1.531, 6.629], [5.76, 8.796, 8.385], [4.672, 5.678, 7.721], [9.844, 9.676, 9.501], [0.087, 7.57, 6.222], [3.283, 8.13, 6.943], [5.958, 3.549, 3.066], [7.207, 0.008, 4.605], [8.668, 2.089, 7.305], [8.899, 8.301, 4.231], [5.184, 4.539, 5.482], [0.8, 5.375, 4.933], [3.519, 2.666, 9.226], [3.457, 1.966, 1.736], [7.262, 0.589, 9.95], [2.965, 5.755, 9.363], [2.954, 7.397, 1.489], [1.295, 3.194, 0.777], [9.884, 6.561, 1.567], [8.93, 5.103, 9.876], [4.441, 1.818, 4.429], [8.049, 10.149, 1.829], [0.811, 1.342, 7.063], [6.553, 2.829, 9.3], [1.201, 3.302, 8.538], [8.386, 7.3, 8.269], [3.41, 4.384, 0.857], [2.055, 5.919, 7.096], [4.713, 0.099, 10.271], [7.52, 5.457, 4.389], [3.451, 0.816, 6.889], [10.326, 0.894, 1.439], [9.433, 2.044, 9.874], [1.339, 9.729, 5.469], [1.326, 5.237, 2.339], [1.007, 8.106, 8.641], [3.642, 6.37, 4.983], [4.939, 6.019, 2.416], [5.158, 6.159, 10.083], [9.443, 0.757, 5.1], [5.876, 8.5, 0.656], [0.08, 9.86, 3.279], [3.004, 3.337, 6.501], [7.449, 5.877, 1.69], [6.177, 1.897, 1.104], [9.886, 5.173, 7.239]], "Si": [[0.576, 5.976, 6.379], [8.906, 5.326, 1.069], [4.864, 8.936, 9.705], [0.645, 0.902, 5.483]]}}, "structure_relaxed_by_dft": {"cubic_cell_side_angstrom": 10.359, "positions_angstrom": {"Al": [[3.826, 6.012, 0.97], [8.645, 10.003, 3.553], [10.045, 2.664, 1.044], [7.094, 8.243, 7.46], [4.916, 0.901, 5.849], [0.312, 8.385, 4.519], [6.579, 5.373, 6.01], [2.491, 7.239, 8.284], [8.0, 0.671, 6.212], [2.182, 5.766, 3.909], [5.036, 1.943, 2.617], [8.575, 5.532, 8.268], [3.584, 5.016, 6.415], [4.798, 4.751, 3.724], [9.694, 8.527, 8.04], [2.951, 2.727, 4.825], [1.353, 9.434, 9.831], [7.49, 4.37, 2.884], [6.165, 7.097, 1.735], [2.968, 9.626, 6.17], [7.515, 7.26, 4.46], [10.129, 2.31, 8.253], [2.458, 2.07, 7.831], [3.401, 1.316, 0.027], [2.348, 3.924, 9.785], [7.086, 2.806, 7.672], [2.483, 3.554, 2.045], [5.773, 9.538, 3.896], [4.604, 7.683, 5.815], [8.944, 0.381, 0.199], [6.325, 10.325, 1.099]], "B": [[1.974, 8.124, 2.016], [0.564, 10.146, 2.035], [0.637, 6.382, 2.331], [4.394, 5.804, 9.035], [6.649, 1.88, 10.189]], "N": [[8.966, 3.846, 1.946], [1.46, 9.295, 1.343], [4.579, 9.464, 5.233], [1.294, 7.436, 3.211], [6.454, 7.24, 6.021], [3.105, 4.108, 3.68]], "O": [[5.347, 0.152, 2.567], [1.489, 1.841, 4.512], [2.085, 0.617, 9.385], [8.344, 9.5, 7.116], [3.354, 8.369, 9.475], [7.307, 4.573, 7.382], [6.439, 8.007, 3.258], [6.372, 1.521, 6.619], [5.742, 8.776, 8.372], [4.663, 5.671, 7.72], [9.84, 9.663, 9.498], [0.101, 7.552, 6.206], [3.272, 8.112, 6.942], [5.961, 3.527, 3.067], [7.193, 10.356, 4.606], [8.65, 2.089, 7.292], [8.888, 8.29, 4.234], [5.176, 4.533, 5.479], [0.818, 5.345, 4.919], [3.516, 2.664, 9.209], [3.441, 1.956, 1.733], [7.253, 0.594, 9.941], [2.96, 5.763, 9.375], [2.984, 7.41, 1.496], [1.292, 3.209, 0.771], [9.882, 6.559, 1.571], [8.959, 5.094, 9.866], [4.434, 1.813, 4.422], [8.038, 10.131, 1.827], [0.8, 1.358, 7.051], [6.527, 2.836, 9.283], [1.199, 3.305, 8.529], [8.368, 7.287, 8.269], [3.433, 4.364, 0.851], [2.051, 5.893, 7.098], [4.705, 0.109, 10.257], [7.507, 5.446, 4.378], [3.435, 0.816, 6.875], [10.308, 0.903, 1.442], [9.417, 2.051, 9.86], [1.328, 9.723, 5.473], [1.369, 5.252, 2.314], [0.991, 8.075, 8.643], [3.63, 6.366, 4.986], [4.944, 5.999, 2.418], [5.161, 6.167, 10.084], [9.42, 0.764, 5.088], [5.864, 8.498, 0.652], [0.079, 9.844, 3.276], [2.995, 3.329, 6.49], [7.444, 5.868, 1.677], [6.166, 1.896, 1.109], [9.861, 5.159, 7.216]], "Si": [[0.577, 5.955, 6.363], [8.908, 5.315, 1.074], [4.845, 8.933, 9.692], [0.636, 0.909, 5.473]]}}, "run_times": ["melt and quench on the learned potential PET-MAD-S 1.6 (with VASP's single points, to correct its pressure), 6 runs (99 to 101 atoms): 4,164 to 7,810 s each on 4 vCPUs (AMD EPYC).", "r²SCAN+rVV10 relaxation in VASP, 6 runs (99 to 101 atoms): 129 to 277 s each on 16 vCPUs (AMD EPYC, Intel Xeon).", "r²SCAN response to a field in VASP, 4 runs (99 to 101 atoms): 257 to 974 s each on 16 vCPUs (Intel Xeon).", "r²SCAN+rVV10 force constants in VASP, 4 runs (99 to 101 atoms): 289 to 742 s each on 16 vCPUs (AMD EPYC, Intel Xeon).", "r²SCAN+rVV10 elastic constants in VASP, 6 runs (99 to 101 atoms): 430 to 745 s each on 16 vCPUs (AMD EPYC, Intel Xeon).", "HSE06 levels in VASP, 4 runs (99 to 101 atoms): 62 to 134 s each on 16 vCPUs (AMD EPYC, Intel Xeon).", "r²SCAN optical spectrum in VASP, 4 runs (99 to 101 atoms): 140 to 426 s each on 16 vCPUs (AMD EPYC, Intel Xeon)."]}